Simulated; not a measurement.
{"formula": "V2O5", "space_group": "Pnma", "property": "surface energy and band edges", "of": {"face": "(0 0 1)", "termination": "half a plane of O, with O at 1.02 Å, O at 1.28 Å, V at 1.39 Å, 2 O at 2.04 Å, V at 2.27 Å, V at 2.60 Å, 2 O at 2.84 Å, V at 3.49 Å, O at 3.60 Å, O at 3.85 Å, 2 O at 4.90 Å and O at 5.95 Å beneath it as cut"}, "method": {"name": "r²SCAN+rVV10 on a slab, with HSE06 for the band edges that are marked so", "program": "dft", "known_error": "In our tests on ten faces, ionisation energies were on average 0.4 eV off in HSE06 and 0.8 in r²SCAN, and up to 1.1 and 1.7 too low (MgO), and seven faces' affinities 0.3 and 0.4 eV off on average, and up to 0.9 and 1.2; the surface energy is untested."}, "notes": ["Layers, chains or molecules can stay where the learned potential left them, with forces under the limit, so the outer atoms' moves are unsure.", "The cut leaves half of one plane on each side, and a face that ends in a whole plane can have very different values.", "The cut breaks no bond between nearest neighbours.", "The slab is bare and stoichiometric. A learned potential (PET-OMat) chose its cut and starting positions, from which r²SCAN+rVV10 relaxed it, with its middle held. A reconstruction may have been missed.", "The remaining notes are on the crystal's structure and ground state.", "In our tests on thirteen oxides of pentavalent V, the gap in r²SCAN was from 13% narrower than the measured one to 30% wider, and more often wider."], "caution": "The crystal's structure or ground state is in some doubt; see the notes after the results.", "structure": {"cell": {"a": 9.897, "b": 3.555, "c": 9.849}, "sites": [["V", "4c", 0.0703, 0.25, 0.1064], ["V", "4c", 0.374, 0.25, 0.0168], ["O", "4c", 0.0711, 0.25, 0.5372], ["O", "4c", 0.2441, 0.25, 0.1437], ["O", "4c", 0.2882, 0.25, 0.8826], ["O", "4c", 0.4359, 0.25, 0.544], ["O", "4c", 0.4955, 0.25, 0.2523]], "relaxed_in": "r²SCAN+rVV10", "starting_structure": "a calculated one from the Materials Project", "slab": {"atoms": 84, "thickness_A": 29.5, "surface_cell": {"a": 3.56, "b": 9.9, "gamma": 90.0}}}, "values": {"surface_energy_J_per_m2": 0.21, "cleavage_energy_meV_per_A2": 26.6, "ionisation_energy_eV": 9.08, "electron_affinity_eV": 6.75, "ionisation_energy_hse06_eV": 9.8, "electron_affinity_hse06_eV": 6.24, "gap_at_face_eV": 2.33, "tensile_surface_stress_averaged_over_directions_N_per_m": 0.2, "outer_atoms_move_out_from_slab_middle_A": {"O": -0.04}}, "measured": ["Measured on V2O5 (Pmmn): electron affinity 6.46 eV."], "ground_state": {"method": "r²SCAN+rVV10", "program": "dft", "energy_above_hull_meV_per_atom": 26, "magnetic_order": "none"}, "notes_on_the_results": {"notes": ["The remaining notes are on the crystal's structure and ground state.", "The crystal lies 26 meV per atom above another structure of this formula, one from our own calculations in space group P4/n.", "Another structure of this formula, a measured one (COD 2020756) in space group Pmmn, lies 13 meV per atom below the crystal."]}, "run_times": {"this_property": ["The learned potential PET-OMat, first guess at the structure, which DFT may not use (28 atoms): 12 s on 4 vCPUs (AMD EPYC).", "The learned potential PET-OMat, screening and relaxations of candidate slabs, 2 runs (at most 128 atoms): 4.6 min (1 face) and 10 min (12 faces) on 16 vCPUs (AMD EPYC).", "r²SCAN+rVV10 relaxation in a fixed cell, 4 runs (cell with vacuum): from 31 s (56 atoms, 10 k-points, 6 steps) to 2.3 min (168 atoms, 5 k-points, 7 steps) on 16 vCPUs (AMD EPYC), summing to 5.1 min.", "r²SCAN+rVV10 single point, 6 runs (cell with vacuum): from 18 s (56 atoms, 8 k-points) to 86 s (168 atoms, 6 k-points) on 16 vCPUs (AMD EPYC), summing to 4.1 min.", "r²SCAN+rVV10 single point, 2 runs (28 atoms): 12 s (54 k-points) and 15 s (48 k-points) on 4 vCPUs (AMD EPYC).", "r²SCAN+rVV10 single point with band energies, 2 runs (cell with vacuum): 1.8 min (84 atoms, 18 k-points, bands at 23 k-points) and 3.2 min (168 atoms, 6 k-points, bands at 16 k-points) on 16 vCPUs (AMD EPYC).", "r²SCAN+rVV10 single point with band energies (28 atoms, 32 k-points, bands at 1 k-point): 14 s on 4 vCPUs (AMD EPYC).", "HSE06 single point with band energies (28 atoms, 32 k-points, bands at 2 k-points): 46 s on 16 vCPUs (AMD EPYC).", "HSE06 single point (56 atoms, 8 k-points, cell with vacuum): 16 min on 16 vCPUs (AMD EPYC).", "HSE06 single point, unfinished (112 atoms, 4 k-points, cell with vacuum): 5.0 h on 32 vCPUs (AMD EPYC).", "Together these used 172 vCPU-hours.", "These runs were for 2 cuts of its faces together."]}}